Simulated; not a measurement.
{"formula": "PtSbTe4", "space_group": "P2/m", "property": "electric field gradients and quadrupole couplings", "method": {"name": "r²SCAN+rVV10", "program": "dft", "known_error": "These runs use's own PAW data, which differ from the ground state's."}, "notes": ["The gradients are for atoms at rest. Vzz is the tensor's principal value of largest size. A coupling is the size of eQVzz/h, for the isotope's tabulated quadrupole moment Q (Stone, IAEA, INDC(NDS)-0833, 2021). A site's number counts its element's sites in the structure's order.", "Spin–orbit coupling is left out, which can move the gradients at and beside Pt, Sb and Te. In our tests it moved some heavy elements' by next to nothing, and Bi's in Bi₂Se₃ by over half.", "We haven't compared a gradient at Pt with measurement, so the known error doesn't cover it."], "caution": "Some of these results are doubtful; see the notes after them.", "values": {"sites": {"Pt": {"Vzz_1e21_V_per_m2": -4.89, "asymmetry": 0.78, "Vzz_axis": "along b"}, "Sb": {"Vzz_1e21_V_per_m2": 7.4, "asymmetry": 0.77, "isotope": "121Sb", "quadrupole_coupling_size_MHz": 97.2, "highest_NQR_line_MHz": 26.7}, "Te1": {"Vzz_1e21_V_per_m2": 13.6, "asymmetry": 0.93}, "Te2": {"Vzz_1e21_V_per_m2": 7.21, "asymmetry": 0.83}}}, "structure": {"cell": {"a": 5.769, "b": 4.106, "c": 7.177, "beta": 90.77}, "sites": [["Pt", "1a", 0, 0, 0], ["Sb", "1f", 0, 0.5, 0.5], ["Te", "2m", 0.2904, 0, 0.3076], ["Te", "2n", 0.2565, 0.5, 0.8644]], "relaxed_in": "r²SCAN+rVV10", "starting_structure": "a calculated one from the Alexandria database"}, "ground_state": {"method": "r²SCAN+rVV10", "program": "dft", "energy_above_hull_meV_per_atom": 59, "magnetic_order": "none"}, "notes_on_the_results": {"notes": ["By Löwdin's projections in the DFT code, Pt's d orbitals hold 8.92 electrons, and dxy + dx²−y² − (dxz + dyz)/2 − dz² is +0.04, with z along the axis of Vzz. These counts move charge from anions to cations, so they compare only between sites with like neighbours, and to about 0.03 electron. A positive imbalance makes Vzz more positive, but uneven p orbitals, which aren't counted, often outweigh it.", "The gradient at Pt is what is left of large parts that cancel.", "At Sb, Te1 and Te2, a coarser mesh of k-points may change the gradient by up to a quarter, or by 0.04 × 10²¹ V/m² where it is small.", "Where the asymmetry is near 1, Vzz's sign and axis say little."]}, "run_times": {"this_property": ["r²SCAN+rVV10 single point with electric field gradients (6 atoms, 2,240 k-points): 73 s on 16 vCPUs (Intel Xeon).", "r²SCAN+rVV10 single point with electric field gradients on a coarser k-mesh as a check (6 atoms, 1,056 k-points): 1.7 min on 4 vCPUs (Intel Xeon).", "r²SCAN+rVV10 single point (6 atoms, 540 k-points): 14 s on 16 vCPUs (AMD EPYC).", "Together these used 30 vCPU-minutes."]}}